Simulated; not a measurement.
{"formula": "RbFePaO4", "space_group": "Imma", "property": "refractive index and optical absorption", "method": {"name": "r²SCAN+U by independent particles, moved to HSE06's gap, without excitons, local fields, phonons or spin–orbit coupling", "program": "dft", "known_error": "We have no test on magnets, and in our tests on 54 other crystals with direct gaps over 1.2 eV, it missed the refractive index measured below the gap by 3% on average."}, "notes": ["In a magnet one shift for all transitions is crude, and those within an ion's own shell, which colour many such crystals, are missing. If p, d or f levels of Pa form a band edge, spin–orbit coupling mixes them, which can brighten a weak or forbidden transition, though not one that parity forbids, and can shrink the spread between polarisations. r²SCAN+U misplaces the f levels of Pa, so the transitions from or to them are unreliable.", "Spin–orbit coupling, which is left out, narrows the band gap by an estimated 0.08 eV, and may move the onsets by as much.", "The onsets share the error of HSE06's gap. In our tests on 44 magnetic insulators of 3d metals, HSE06 missed the measured gap, mostly an edge of absorption, by 0.7 eV on average, and was usually too wide.", "The remaining notes are on the crystal's structure and ground state.", "Few compounds of Pa have been made, so a missing competing phase is likelier than usual.", "In our tests on oxides, the gap in r²SCAN with a U missed measured ones by 0.5 eV on average, and was about as often too wide as too narrow.", "r²SCAN+U can choose the wrong magnetic order, or give one to a crystal that really has none."], "caution": "The crystal's structure or ground state is in some doubt; see the notes after the results.", "structure": {"cell": {"a": 7.361, "b": 7.679, "c": 8.254}, "sites": [["Rb", "4e", 0, 0.25, 0.6658], ["Fe", "4a", 0, 0, 0], ["Pa", "4c", 0.25, 0.25, 0.25], ["O", "8h", 0, 0.0725, 0.24], ["O", "8i", 0.195, 0.25, 0.0074]], "relaxed_in": "r²SCAN+U (U = 2.5 eV on Fe)", "starting_structure": "a calculated one from the Alexandria database"}, "values": {"refractive_index_at_long_wavelengths": 1.92, "electronic_permittivity": 3.7, "refractive_index_at_589_nm": 1.97, "refractive_index_at_589_nm_by_polarisation": {"along a": 2.0, "along b": 1.88, "along c": 2.02}, "birefringence_at_long_wavelengths": 0.131, "birefringence_at_589_nm": 0.137, "abbe_number": 27, "onset_of_direct_absorption_at_1_per_μm_eV": 3.87, "onset_above_band_gap_eV": 0.28, "onset_of_direct_absorption_at_10_per_μm_eV": 4.34, "direct_absorption_at_589_nm_per_μm": 0, "efficiency_of_an_ideal_solar_cell_0.5_μm_thick_by_direct_absorption_percent": 0.3}, "ground_state": {"method": "r²SCAN+U", "program": "dft", "energy_above_hull_meV_per_atom": 229, "magnetic_order": "antiferromagnetic", "kind_of_order_is_decided_in_this_method": false}, "notes_on_the_results": {"notes": ["Every transition is moved up by 0.83 eV, which makes the least direct gap 3.59 eV, as in HSE06. That is also its band gap.", "The transition across r²SCAN+U's least direct gap is forbidden or nearly so: its Kane energy 2|p|²/m is under 0.01 eV. The first transition at that point whose mean Kane energy is 1 eV or more lies 1.88 eV higher.", "Some polarisation reaches 1 per μm at 3.71 eV, and at 3.99 eV all of them do, a spread of 0.28 eV. By axis, it is first reached at 3.74 eV along a, 3.71 eV along b and 3.99 eV along c.", "Up to 11 eV, the mean ε₂, smoothed by 0.1 eV, has peaks of 0.81 at 4.4 eV, 3.7 at 6.8 eV, 4.6 at 8.9 eV and 3.4 at 9.9 eV.", "The remaining notes are on the crystal's structure and ground state.", "The lowest calculated mixture of competing phases rests on the fitted energy of Fe, with which that metal's compounds are usually off by 0.1 eV for each of its atoms, and seldom by over 0.3. Alloys and other metal-rich compounds of Fe are left out in r²SCAN+U, and one of them might lower the mixture.", "The magnetic order is undecided, since the lowest states are too close to rank with confidence."]}, "run_times": {"this_property": ["HSE06 single point with band energies (28 atoms, 3×3×3 k-mesh, bands at 8 k-points, spin-polarised): 18 min on 16 vCPUs (Intel Xeon).", "r²SCAN+U single point with independent-particle optics, 2 runs (28 atoms, 96 k-points, spin-polarised): 47 s (1 k-point for the optics, 115 empty bands) and 32 min (163 empty bands, k·p interpolation between the k-points) on 16 vCPUs (Intel Xeon).", "Together these used 13 vCPU-hours."]}}